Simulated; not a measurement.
{"series": "on several surfaces: TiCp(NMe₂)₃ binds at X–H and loses NMe₂ as HNMe₂", "what_changes": "the surface", "about": "These values are gathered from the members' own records, and the series may have further members that aren't given here. A pair of members is compared in the methods that have both. The methods disagree on it if two put it in opposite orders, each by more than any stated margin, and it's otherwise too close to tell if one is within that margin. Signs are counted likewise. A percentage is null where the mean size is within the margin. Agreement between methods doesn't show that they're right.", "quantities": [{"quantity": "the barrier from the lowest earlier minimum on the surface to the saddle, in eV", "methods_and_checks": [{"for": ["Si(100)-(2×1), with one H on each dimer atom"], "about": "Plane-wave PAW DFT on slabs in VASP 6.6.1, with no zero-point terms. A learned potential proposed the structures, r²SCAN+rVV10 converged them, and any other method is a single point on those. This sort of step hasn't been checked against measurements. Where 17 of our saddles' energies from the gas were set against experiments, mostly for small molecules on silicon and metals, r²SCAN+rVV10 was off by 0.38 eV on average (70% of their mean size), and too low in 16. On the same structures the error was 0.30 eV (55%) in rev-vdW-DF2, 0.28 eV (51%) in RPBE. These checks, and any counts of repeated searches, are from calculations in our DFT code, another code. On our DFT code's structures for 81 cases, VASP's barriers and energies differed from that code's by a mean 0.016 eV in r²SCAN+rVV10 (1.4% of their mean size), by 0.009 eV or less in HSE06-D3(BJ) and RPBE (under 1%), and by 0.031 eV in rev-vdW-DF2 (3%). In the 38 quickest of 64 cases that were repeated whole, r²SCAN+rVV10's values differed by a median 0.013 eV (1%). But three of those searches ended with another path or site, and had values up to fourfold, or 1.5 eV, apart. RPBE has no dispersion term, so can put a state that dispersion binds, as it does a large adsorbed molecule, far too high. The methods' agreement is therefore also counted without it."}, {"for": ["hydroxylated α-Al₂O₃(0001), with 15.3 bridging OH per nm²"], "about": "Plane-wave PAW DFT on slabs in VASP 6.6.1, with no zero-point terms. A learned potential proposed the structures, r²SCAN+rVV10 converged them, and any other method is a single point on those. This sort of step missed our check against measurements. Against 4 measured apparent activation energies, of silanes with silica's OH and of water with Al–CH₃, with zero-point terms added, r²SCAN+rVV10 was off by 0.27 eV on average (31% of their mean size), and too low in 2. On the same structures the error was 0.26 eV (30%) in HSE06-D3(BJ), 0.28 eV (33%) in rev-vdW-DF2, 0.48 eV (56%) in RPBE. Of 5 differences over 0.3 eV between those cases, r²SCAN+rVV10 had the right sign in 3, and was off by 0.45 eV (55%) on average. One reference was measured in supercritical CO₂, and one is our slope through two measured rates. No barrier of a metal precursor, or on a nitride, was checked. As a rough test of energies, one molecule's ligand exchanges in r²SCAN+rVV10 released this share of a whole cycle's measured heat, which includes the film's condensation: 72% for Al₂O₃. These checks, and any counts of repeated searches, are from calculations in our DFT code, another code. On our DFT code's structures for 81 cases, VASP's barriers and energies differed from that code's by a mean 0.016 eV in r²SCAN+rVV10 (1.4% of their mean size), by 0.009 eV or less in HSE06-D3(BJ) and RPBE (under 1%), and by 0.031 eV in rev-vdW-DF2 (3%). In the 38 quickest of 64 cases that were repeated whole, r²SCAN+rVV10's values differed by a median 0.013 eV (1%). But three of those searches ended with another path or site, and had values up to fourfold, or 1.5 eV, apart. RPBE has no dispersion term, so can put a state that dispersion binds, as it does a large adsorbed molecule, far too high. The methods' agreement is therefore also counted without it."}, {"for": ["α-cristobalite SiO₂(101) with 4.9 single silanols per nm²", "β-Si₃N₄(0001) with 6.0 NH₂ and 6.0 NH per nm²"], "about": "Plane-wave PAW DFT on slabs in VASP 6.6.1, with no zero-point terms. A learned potential proposed the structures, r²SCAN+rVV10 converged them, and any other method is a single point on those. This sort of step missed our check against measurements. Against 4 measured apparent activation energies, of silanes with silica's OH and of water with Al–CH₃, with zero-point terms added, r²SCAN+rVV10 was off by 0.27 eV on average (31% of their mean size), and too low in 2. On the same structures the error was 0.26 eV (30%) in HSE06-D3(BJ), 0.28 eV (33%) in rev-vdW-DF2, 0.48 eV (56%) in RPBE. Of 5 differences over 0.3 eV between those cases, r²SCAN+rVV10 had the right sign in 3, and was off by 0.45 eV (55%) on average. One reference was measured in supercritical CO₂, and one is our slope through two measured rates. No barrier of a metal precursor, or on a nitride, was checked. As a rough test of energies, one molecule's ligand exchanges in r²SCAN+rVV10 released this share of a whole cycle's measured heat, which includes the film's condensation: 72% for Al₂O₃. These checks, and any counts of repeated searches, are from calculations in our DFT code, another code. On our DFT code's structures for 81 cases, VASP's barriers and energies differed from that code's by a mean 0.016 eV in r²SCAN+rVV10 (1.4% of their mean size), by 0.009 eV or less in HSE06-D3(BJ) and RPBE (under 1%), and by 0.031 eV in rev-vdW-DF2 (3%). In the 38 quickest of 64 cases that were repeated whole, r²SCAN+rVV10's values differed by a median 0.013 eV (1%). But three of those searches ended with another path or site, and had values up to fourfold, or 1.5 eV, apart. RPBE has no dispersion term, so can put a state that dispersion binds, as it does a large adsorbed molecule, far too high. The methods' agreement is therefore also counted without it. A value “on a cluster” is a hybrid's on the slab, corrected to the named method on a cluster that is cut from it, and so isn't independent of that hybrid's."}], "members": [{"member": "Si(100)-(2×1), with one H on each dimer atom", "note": "Its own record lists a doubt. Its saddle is very loose, or another motion's.", "r²SCAN+rVV10": 0.71, "HSE06-D3(BJ)": 0.55, "rev-vdW-DF2": 0.67, "RPBE": 1.34}, {"member": "hydroxylated α-Al₂O₃(0001), with 15.3 bridging OH per nm²", "note": "Its own record lists a doubt.", "r²SCAN+rVV10": 1.53, "HSE06-D3(BJ)": 1.56, "rev-vdW-DF2": 1.46, "RPBE": 2.0}, {"member": "α-cristobalite SiO₂(101) with 4.9 single silanols per nm²", "note": "Only a later part of the step has a saddle."}, {"member": "β-Si₃N₄(0001) with 6.0 NH₂ and 6.0 NH per nm²", "note": "Its own record lists a doubt.", "r²SCAN+rVV10": 1.52, "HSE06-D3(BJ)": 1.56, "rev-vdW-DF2": 1.51, "RPBE": 2.19, "ωB97M-V on a cluster": 1.6}], "agreement": {"margin": 0.03, "all methods but RPBE and ωB97M-V on a cluster": {"on_each_member's_sign": {"agree": 3, "disagree": 0}, "on_each_pair's_order": {"agree": 2, "disagree": 0, "too_close_to_tell": 1}}, "all methods": {"on_each_member's_sign": {"agree": 3, "disagree": 0}, "on_each_pair's_order": {"agree": 2, "disagree": 0, "too_close_to_tell": 1}}, "HSE06-D3(BJ) against r²SCAN+rVV10": {"on_each_member's_sign": {"agree": 3, "disagree": 0}, "on_each_pair's_order": {"agree": 2, "disagree": 0, "too_close_to_tell": 1}, "mean_difference": -0.03, "mean_absolute_difference_as_percent_of_the_mean_size": 6.1, "mean_absolute_difference_in_changes_between_members_as_percent_of_their_mean_size": 24.4}, "rev-vdW-DF2 against r²SCAN+rVV10": {"on_each_member's_sign": {"agree": 3, "disagree": 0}, "on_each_pair's_order": {"agree": 2, "disagree": 0, "too_close_to_tell": 1}, "mean_difference": -0.04, "mean_absolute_difference_as_percent_of_the_mean_size": 3.2, "mean_absolute_difference_in_changes_between_members_as_percent_of_their_mean_size": 7.3}, "RPBE against r²SCAN+rVV10": {"on_each_member's_sign": {"agree": 3, "disagree": 0}, "on_each_pair's_order": {"agree": 2, "disagree": 0, "too_close_to_tell": 1}, "mean_difference": 0.59, "mean_absolute_difference_as_percent_of_the_mean_size": 47.1, "mean_absolute_difference_in_changes_between_members_as_percent_of_their_mean_size": 24.4}}}, {"quantity": "the largest rise on the whole way from the reactants to the products, any desorption included, in eV", "methods_and_checks": [{"for": ["Si(100)-(2×1), with one H on each dimer atom"], "about": "Plane-wave PAW DFT on slabs in VASP 6.6.1, with no zero-point terms. A learned potential proposed the structures, r²SCAN+rVV10 converged them, and any other method is a single point on those. This sort of step hasn't been checked against measurements. Where 17 of our saddles' energies from the gas were set against experiments, mostly for small molecules on silicon and metals, r²SCAN+rVV10 was off by 0.38 eV on average (70% of their mean size), and too low in 16. On the same structures the error was 0.30 eV (55%) in rev-vdW-DF2, 0.28 eV (51%) in RPBE. These checks, and any counts of repeated searches, are from calculations in our DFT code, another code. On our DFT code's structures for 81 cases, VASP's barriers and energies differed from that code's by a mean 0.016 eV in r²SCAN+rVV10 (1.4% of their mean size), by 0.009 eV or less in HSE06-D3(BJ) and RPBE (under 1%), and by 0.031 eV in rev-vdW-DF2 (3%). In the 38 quickest of 64 cases that were repeated whole, r²SCAN+rVV10's values differed by a median 0.013 eV (1%). But three of those searches ended with another path or site, and had values up to fourfold, or 1.5 eV, apart. RPBE has no dispersion term, so can put a state that dispersion binds, as it does a large adsorbed molecule, far too high. The methods' agreement is therefore also counted without it."}, {"for": ["hydroxylated α-Al₂O₃(0001), with 15.3 bridging OH per nm²"], "about": "Plane-wave PAW DFT on slabs in VASP 6.6.1, with no zero-point terms. A learned potential proposed the structures, r²SCAN+rVV10 converged them, and any other method is a single point on those. This sort of step missed our check against measurements. Against 4 measured apparent activation energies, of silanes with silica's OH and of water with Al–CH₃, with zero-point terms added, r²SCAN+rVV10 was off by 0.27 eV on average (31% of their mean size), and too low in 2. On the same structures the error was 0.26 eV (30%) in HSE06-D3(BJ), 0.28 eV (33%) in rev-vdW-DF2, 0.48 eV (56%) in RPBE. Of 5 differences over 0.3 eV between those cases, r²SCAN+rVV10 had the right sign in 3, and was off by 0.45 eV (55%) on average. One reference was measured in supercritical CO₂, and one is our slope through two measured rates. No barrier of a metal precursor, or on a nitride, was checked. As a rough test of energies, one molecule's ligand exchanges in r²SCAN+rVV10 released this share of a whole cycle's measured heat, which includes the film's condensation: 72% for Al₂O₃. These checks, and any counts of repeated searches, are from calculations in our DFT code, another code. On our DFT code's structures for 81 cases, VASP's barriers and energies differed from that code's by a mean 0.016 eV in r²SCAN+rVV10 (1.4% of their mean size), by 0.009 eV or less in HSE06-D3(BJ) and RPBE (under 1%), and by 0.031 eV in rev-vdW-DF2 (3%). In the 38 quickest of 64 cases that were repeated whole, r²SCAN+rVV10's values differed by a median 0.013 eV (1%). But three of those searches ended with another path or site, and had values up to fourfold, or 1.5 eV, apart. RPBE has no dispersion term, so can put a state that dispersion binds, as it does a large adsorbed molecule, far too high. The methods' agreement is therefore also counted without it."}, {"for": ["α-cristobalite SiO₂(101) with 4.9 single silanols per nm²", "β-Si₃N₄(0001) with 6.0 NH₂ and 6.0 NH per nm²"], "about": "Plane-wave PAW DFT on slabs in VASP 6.6.1, with no zero-point terms. A learned potential proposed the structures, r²SCAN+rVV10 converged them, and any other method is a single point on those. This sort of step missed our check against measurements. Against 4 measured apparent activation energies, of silanes with silica's OH and of water with Al–CH₃, with zero-point terms added, r²SCAN+rVV10 was off by 0.27 eV on average (31% of their mean size), and too low in 2. On the same structures the error was 0.26 eV (30%) in HSE06-D3(BJ), 0.28 eV (33%) in rev-vdW-DF2, 0.48 eV (56%) in RPBE. Of 5 differences over 0.3 eV between those cases, r²SCAN+rVV10 had the right sign in 3, and was off by 0.45 eV (55%) on average. One reference was measured in supercritical CO₂, and one is our slope through two measured rates. No barrier of a metal precursor, or on a nitride, was checked. As a rough test of energies, one molecule's ligand exchanges in r²SCAN+rVV10 released this share of a whole cycle's measured heat, which includes the film's condensation: 72% for Al₂O₃. These checks, and any counts of repeated searches, are from calculations in our DFT code, another code. On our DFT code's structures for 81 cases, VASP's barriers and energies differed from that code's by a mean 0.016 eV in r²SCAN+rVV10 (1.4% of their mean size), by 0.009 eV or less in HSE06-D3(BJ) and RPBE (under 1%), and by 0.031 eV in rev-vdW-DF2 (3%). In the 38 quickest of 64 cases that were repeated whole, r²SCAN+rVV10's values differed by a median 0.013 eV (1%). But three of those searches ended with another path or site, and had values up to fourfold, or 1.5 eV, apart. RPBE has no dispersion term, so can put a state that dispersion binds, as it does a large adsorbed molecule, far too high. The methods' agreement is therefore also counted without it. A value “on a cluster” is a hybrid's on the slab, corrected to the named method on a cluster that is cut from it, and so isn't independent of that hybrid's."}], "members": [{"member": "Si(100)-(2×1), with one H on each dimer atom", "note": "Its own record lists a doubt. Its saddle is very loose, or another motion's.", "r²SCAN+rVV10": 0.71, "HSE06-D3(BJ)": 0.55, "rev-vdW-DF2": 0.67, "RPBE": 1.82}, {"member": "hydroxylated α-Al₂O₃(0001), with 15.3 bridging OH per nm²", "note": "Its own record lists a doubt.", "r²SCAN+rVV10": 1.53, "HSE06-D3(BJ)": 1.56, "rev-vdW-DF2": 1.46, "RPBE": 2.69}, {"member": "α-cristobalite SiO₂(101) with 4.9 single silanols per nm²", "note": "Only a later part of the step has a saddle."}, {"member": "β-Si₃N₄(0001) with 6.0 NH₂ and 6.0 NH per nm²", "note": "Its own record lists a doubt.", "r²SCAN+rVV10": 1.52, "HSE06-D3(BJ)": 1.56, "rev-vdW-DF2": 1.51, "RPBE": 2.99, "ωB97M-V on a cluster": 1.6}], "agreement": {"margin": 0.03, "all methods but RPBE and ωB97M-V on a cluster": {"on_each_member's_sign": {"agree": 3, "disagree": 0}, "on_each_pair's_order": {"agree": 2, "disagree": 0, "too_close_to_tell": 1}}, "all methods": {"on_each_member's_sign": {"agree": 3, "disagree": 0}, "on_each_pair's_order": {"agree": 2, "disagree": 0, "too_close_to_tell": 1}}, "HSE06-D3(BJ) against r²SCAN+rVV10": {"on_each_member's_sign": {"agree": 3, "disagree": 0}, "on_each_pair's_order": {"agree": 2, "disagree": 0, "too_close_to_tell": 1}, "mean_difference": -0.03, "mean_absolute_difference_as_percent_of_the_mean_size": 6.1, "mean_absolute_difference_in_changes_between_members_as_percent_of_their_mean_size": 24.4}, "rev-vdW-DF2 against r²SCAN+rVV10": {"on_each_member's_sign": {"agree": 3, "disagree": 0}, "on_each_pair's_order": {"agree": 2, "disagree": 0, "too_close_to_tell": 1}, "mean_difference": -0.04, "mean_absolute_difference_as_percent_of_the_mean_size": 3.2, "mean_absolute_difference_in_changes_between_members_as_percent_of_their_mean_size": 7.3}, "RPBE against r²SCAN+rVV10": {"on_each_member's_sign": {"agree": 3, "disagree": 0}, "on_each_pair's_order": {"agree": 2, "disagree": 0, "too_close_to_tell": 1}, "mean_difference": 1.25, "mean_absolute_difference_as_percent_of_the_mean_size": 99.5, "mean_absolute_difference_in_changes_between_members_as_percent_of_their_mean_size": 43.9}}}, {"quantity": "the saddle's energy from the gas, in eV", "methods_and_checks": [{"for": ["Si(100)-(2×1), with one H on each dimer atom"], "about": "Plane-wave PAW DFT on slabs in VASP 6.6.1, with no zero-point terms. A learned potential proposed the structures, r²SCAN+rVV10 converged them, and any other method is a single point on those. This sort of step hasn't been checked against measurements. Where 17 of our saddles' energies from the gas were set against experiments, mostly for small molecules on silicon and metals, r²SCAN+rVV10 was off by 0.38 eV on average (70% of their mean size), and too low in 16. On the same structures the error was 0.30 eV (55%) in rev-vdW-DF2, 0.28 eV (51%) in RPBE. These checks, and any counts of repeated searches, are from calculations in our DFT code, another code. On our DFT code's structures for 81 cases, VASP's barriers and energies differed from that code's by a mean 0.016 eV in r²SCAN+rVV10 (1.4% of their mean size), by 0.009 eV or less in HSE06-D3(BJ) and RPBE (under 1%), and by 0.031 eV in rev-vdW-DF2 (3%). In the 38 quickest of 64 cases that were repeated whole, r²SCAN+rVV10's values differed by a median 0.013 eV (1%). But three of those searches ended with another path or site, and had values up to fourfold, or 1.5 eV, apart. RPBE has no dispersion term, so can put a state that dispersion binds, as it does a large adsorbed molecule, far too high. The methods' agreement is therefore also counted without it."}, {"for": ["hydroxylated α-Al₂O₃(0001), with 15.3 bridging OH per nm²"], "about": "Plane-wave PAW DFT on slabs in VASP 6.6.1, with no zero-point terms. A learned potential proposed the structures, r²SCAN+rVV10 converged them, and any other method is a single point on those. This sort of step missed our check against measurements. Against 4 measured apparent activation energies, of silanes with silica's OH and of water with Al–CH₃, with zero-point terms added, r²SCAN+rVV10 was off by 0.27 eV on average (31% of their mean size), and too low in 2. On the same structures the error was 0.26 eV (30%) in HSE06-D3(BJ), 0.28 eV (33%) in rev-vdW-DF2, 0.48 eV (56%) in RPBE. Of 5 differences over 0.3 eV between those cases, r²SCAN+rVV10 had the right sign in 3, and was off by 0.45 eV (55%) on average. One reference was measured in supercritical CO₂, and one is our slope through two measured rates. No barrier of a metal precursor, or on a nitride, was checked. As a rough test of energies, one molecule's ligand exchanges in r²SCAN+rVV10 released this share of a whole cycle's measured heat, which includes the film's condensation: 72% for Al₂O₃. These checks, and any counts of repeated searches, are from calculations in our DFT code, another code. On our DFT code's structures for 81 cases, VASP's barriers and energies differed from that code's by a mean 0.016 eV in r²SCAN+rVV10 (1.4% of their mean size), by 0.009 eV or less in HSE06-D3(BJ) and RPBE (under 1%), and by 0.031 eV in rev-vdW-DF2 (3%). In the 38 quickest of 64 cases that were repeated whole, r²SCAN+rVV10's values differed by a median 0.013 eV (1%). But three of those searches ended with another path or site, and had values up to fourfold, or 1.5 eV, apart. RPBE has no dispersion term, so can put a state that dispersion binds, as it does a large adsorbed molecule, far too high. The methods' agreement is therefore also counted without it."}, {"for": ["α-cristobalite SiO₂(101) with 4.9 single silanols per nm²", "β-Si₃N₄(0001) with 6.0 NH₂ and 6.0 NH per nm²"], "about": "Plane-wave PAW DFT on slabs in VASP 6.6.1, with no zero-point terms. A learned potential proposed the structures, r²SCAN+rVV10 converged them, and any other method is a single point on those. This sort of step missed our check against measurements. Against 4 measured apparent activation energies, of silanes with silica's OH and of water with Al–CH₃, with zero-point terms added, r²SCAN+rVV10 was off by 0.27 eV on average (31% of their mean size), and too low in 2. On the same structures the error was 0.26 eV (30%) in HSE06-D3(BJ), 0.28 eV (33%) in rev-vdW-DF2, 0.48 eV (56%) in RPBE. Of 5 differences over 0.3 eV between those cases, r²SCAN+rVV10 had the right sign in 3, and was off by 0.45 eV (55%) on average. One reference was measured in supercritical CO₂, and one is our slope through two measured rates. No barrier of a metal precursor, or on a nitride, was checked. As a rough test of energies, one molecule's ligand exchanges in r²SCAN+rVV10 released this share of a whole cycle's measured heat, which includes the film's condensation: 72% for Al₂O₃. These checks, and any counts of repeated searches, are from calculations in our DFT code, another code. On our DFT code's structures for 81 cases, VASP's barriers and energies differed from that code's by a mean 0.016 eV in r²SCAN+rVV10 (1.4% of their mean size), by 0.009 eV or less in HSE06-D3(BJ) and RPBE (under 1%), and by 0.031 eV in rev-vdW-DF2 (3%). In the 38 quickest of 64 cases that were repeated whole, r²SCAN+rVV10's values differed by a median 0.013 eV (1%). But three of those searches ended with another path or site, and had values up to fourfold, or 1.5 eV, apart. RPBE has no dispersion term, so can put a state that dispersion binds, as it does a large adsorbed molecule, far too high. The methods' agreement is therefore also counted without it. A value “on a cluster” is a hybrid's on the slab, corrected to the named method on a cluster that is cut from it, and so isn't independent of that hybrid's."}], "members": [{"member": "Si(100)-(2×1), with one H on each dimer atom", "note": "Its own record lists a doubt. Its saddle is very loose, or another motion's.", "r²SCAN+rVV10": 0.05, "HSE06-D3(BJ)": -0.22, "rev-vdW-DF2": 0.01, "RPBE": 1.82}, {"member": "hydroxylated α-Al₂O₃(0001), with 15.3 bridging OH per nm²", "note": "Its own record lists a doubt.", "r²SCAN+rVV10": 0.49, "HSE06-D3(BJ)": 0.43, "rev-vdW-DF2": 0.57, "RPBE": 2.69}, {"member": "α-cristobalite SiO₂(101) with 4.9 single silanols per nm²", "note": "Only a later part of the step has a saddle."}, {"member": "β-Si₃N₄(0001) with 6.0 NH₂ and 6.0 NH per nm²", "note": "Its own record lists a doubt.", "r²SCAN+rVV10": 0.69, "HSE06-D3(BJ)": 0.69, "rev-vdW-DF2": 0.81, "RPBE": 2.75, "ωB97M-V on a cluster": 0.73}], "agreement": {"margin": 0.03, "all methods but RPBE and ωB97M-V on a cluster": {"on_each_member's_sign": {"agree": 2, "disagree": 1}, "on_each_pair's_order": {"agree": 3, "disagree": 0}}, "all methods": {"on_each_member's_sign": {"agree": 2, "disagree": 1}, "on_each_pair's_order": {"agree": 3, "disagree": 0}}, "HSE06-D3(BJ) against r²SCAN+rVV10": {"on_each_member's_sign": {"agree": 2, "disagree": 1}, "on_each_pair's_order": {"agree": 3, "disagree": 0}, "mean_difference": -0.11, "mean_absolute_difference_as_percent_of_the_mean_size": 26.8, "mean_absolute_difference_in_changes_between_members_as_percent_of_their_mean_size": 42.2}, "rev-vdW-DF2 against r²SCAN+rVV10": {"on_each_member's_sign": {"agree": 2, "disagree": 0, "too_close_to_tell": 1}, "on_each_pair's_order": {"agree": 3, "disagree": 0}, "mean_difference": 0.0533, "mean_absolute_difference_as_percent_of_the_mean_size": 19.5, "mean_absolute_difference_in_changes_between_members_as_percent_of_their_mean_size": 25.0}, "RPBE against r²SCAN+rVV10": {"on_each_member's_sign": {"agree": 3, "disagree": 0}, "on_each_pair's_order": {"agree": 3, "disagree": 0}, "mean_difference": 2.01, "mean_absolute_difference_as_percent_of_the_mean_size": 490.2, "mean_absolute_difference_in_changes_between_members_as_percent_of_their_mean_size": 67.2}}}, {"quantity": "the adsorption energy, in eV", "methods_and_checks": [{"for": ["Si(100)-(2×1), with one H on each dimer atom"], "about": "Plane-wave PAW DFT on slabs in VASP 6.6.1, with no zero-point terms. A learned potential proposed the structures, r²SCAN+rVV10 converged them, and any other method is a single point on those. This sort of step hasn't been checked against measurements. Where 17 of our saddles' energies from the gas were set against experiments, mostly for small molecules on silicon and metals, r²SCAN+rVV10 was off by 0.38 eV on average (70% of their mean size), and too low in 16. On the same structures the error was 0.30 eV (55%) in rev-vdW-DF2, 0.28 eV (51%) in RPBE. These checks, and any counts of repeated searches, are from calculations in our DFT code, another code. On our DFT code's structures for 81 cases, VASP's barriers and energies differed from that code's by a mean 0.016 eV in r²SCAN+rVV10 (1.4% of their mean size), by 0.009 eV or less in HSE06-D3(BJ) and RPBE (under 1%), and by 0.031 eV in rev-vdW-DF2 (3%). In the 38 quickest of 64 cases that were repeated whole, r²SCAN+rVV10's values differed by a median 0.013 eV (1%). But three of those searches ended with another path or site, and had values up to fourfold, or 1.5 eV, apart. RPBE has no dispersion term, so can put a state that dispersion binds, as it does a large adsorbed molecule, far too high. The methods' agreement is therefore also counted without it."}, {"for": ["hydroxylated α-Al₂O₃(0001), with 15.3 bridging OH per nm²"], "about": "Plane-wave PAW DFT on slabs in VASP 6.6.1, with no zero-point terms. A learned potential proposed the structures, r²SCAN+rVV10 converged them, and any other method is a single point on those. This sort of step missed our check against measurements. Against 4 measured apparent activation energies, of silanes with silica's OH and of water with Al–CH₃, with zero-point terms added, r²SCAN+rVV10 was off by 0.27 eV on average (31% of their mean size), and too low in 2. On the same structures the error was 0.26 eV (30%) in HSE06-D3(BJ), 0.28 eV (33%) in rev-vdW-DF2, 0.48 eV (56%) in RPBE. Of 5 differences over 0.3 eV between those cases, r²SCAN+rVV10 had the right sign in 3, and was off by 0.45 eV (55%) on average. One reference was measured in supercritical CO₂, and one is our slope through two measured rates. No barrier of a metal precursor, or on a nitride, was checked. As a rough test of energies, one molecule's ligand exchanges in r²SCAN+rVV10 released this share of a whole cycle's measured heat, which includes the film's condensation: 72% for Al₂O₃. These checks, and any counts of repeated searches, are from calculations in our DFT code, another code. On our DFT code's structures for 81 cases, VASP's barriers and energies differed from that code's by a mean 0.016 eV in r²SCAN+rVV10 (1.4% of their mean size), by 0.009 eV or less in HSE06-D3(BJ) and RPBE (under 1%), and by 0.031 eV in rev-vdW-DF2 (3%). In the 38 quickest of 64 cases that were repeated whole, r²SCAN+rVV10's values differed by a median 0.013 eV (1%). But three of those searches ended with another path or site, and had values up to fourfold, or 1.5 eV, apart. RPBE has no dispersion term, so can put a state that dispersion binds, as it does a large adsorbed molecule, far too high. The methods' agreement is therefore also counted without it."}, {"for": ["α-cristobalite SiO₂(101) with 4.9 single silanols per nm²", "β-Si₃N₄(0001) with 6.0 NH₂ and 6.0 NH per nm²"], "about": "Plane-wave PAW DFT on slabs in VASP 6.6.1, with no zero-point terms. A learned potential proposed the structures, r²SCAN+rVV10 converged them, and any other method is a single point on those. This sort of step missed our check against measurements. Against 4 measured apparent activation energies, of silanes with silica's OH and of water with Al–CH₃, with zero-point terms added, r²SCAN+rVV10 was off by 0.27 eV on average (31% of their mean size), and too low in 2. On the same structures the error was 0.26 eV (30%) in HSE06-D3(BJ), 0.28 eV (33%) in rev-vdW-DF2, 0.48 eV (56%) in RPBE. Of 5 differences over 0.3 eV between those cases, r²SCAN+rVV10 had the right sign in 3, and was off by 0.45 eV (55%) on average. One reference was measured in supercritical CO₂, and one is our slope through two measured rates. No barrier of a metal precursor, or on a nitride, was checked. As a rough test of energies, one molecule's ligand exchanges in r²SCAN+rVV10 released this share of a whole cycle's measured heat, which includes the film's condensation: 72% for Al₂O₃. These checks, and any counts of repeated searches, are from calculations in our DFT code, another code. On our DFT code's structures for 81 cases, VASP's barriers and energies differed from that code's by a mean 0.016 eV in r²SCAN+rVV10 (1.4% of their mean size), by 0.009 eV or less in HSE06-D3(BJ) and RPBE (under 1%), and by 0.031 eV in rev-vdW-DF2 (3%). In the 38 quickest of 64 cases that were repeated whole, r²SCAN+rVV10's values differed by a median 0.013 eV (1%). But three of those searches ended with another path or site, and had values up to fourfold, or 1.5 eV, apart. RPBE has no dispersion term, so can put a state that dispersion binds, as it does a large adsorbed molecule, far too high. The methods' agreement is therefore also counted without it. A value “on a cluster” is a hybrid's on the slab, corrected to the named method on a cluster that is cut from it, and so isn't independent of that hybrid's."}], "members": [{"member": "Si(100)-(2×1), with one H on each dimer atom", "note": "Its own record lists a doubt.", "r²SCAN+rVV10": -0.66, "HSE06-D3(BJ)": -0.77, "rev-vdW-DF2": -0.66, "RPBE": 0.48}, {"member": "hydroxylated α-Al₂O₃(0001), with 15.3 bridging OH per nm²", "note": "Its own record lists a doubt.", "r²SCAN+rVV10": -1.04, "HSE06-D3(BJ)": -1.13, "rev-vdW-DF2": -0.89, "RPBE": 0.69}, {"member": "α-cristobalite SiO₂(101) with 4.9 single silanols per nm²", "note": "Its own record lists a doubt. Its path starts with one bond already parted, for which no saddle was located. Its barrier is out of a deeper well, in which a bond has already changed.", "r²SCAN+rVV10": -1.1, "HSE06-D3(BJ)": -1.16, "rev-vdW-DF2": -0.97, "RPBE": 0.21, "ωB97M-V on a cluster": -1.17}, {"member": "β-Si₃N₄(0001) with 6.0 NH₂ and 6.0 NH per nm²", "note": "Its own record lists a doubt.", "r²SCAN+rVV10": -0.83, "HSE06-D3(BJ)": -0.87, "rev-vdW-DF2": -0.7, "RPBE": 0.56, "ωB97M-V on a cluster": -0.87}], "agreement": {"margin": 0.03, "all methods but RPBE and ωB97M-V on a cluster": {"on_each_member's_sign": {"agree": 4, "disagree": 0}, "on_each_pair's_order": {"agree": 5, "disagree": 0, "too_close_to_tell": 1}}, "all methods": {"on_each_member's_sign": {"agree": 0, "disagree": 4}, "on_each_pair's_order": {"agree": 2, "disagree": 3, "too_close_to_tell": 1}}, "HSE06-D3(BJ) against r²SCAN+rVV10": {"on_each_member's_sign": {"agree": 4, "disagree": 0}, "on_each_pair's_order": {"agree": 5, "disagree": 0, "too_close_to_tell": 1}, "mean_difference": -0.075, "mean_absolute_difference_as_percent_of_the_mean_size": 8.3, "mean_absolute_difference_in_changes_between_members_as_percent_of_their_mean_size": 15.7}, "rev-vdW-DF2 against r²SCAN+rVV10": {"on_each_member's_sign": {"agree": 4, "disagree": 0}, "on_each_pair's_order": {"agree": 6, "disagree": 0}, "mean_difference": 0.103, "mean_absolute_difference_as_percent_of_the_mean_size": 11.3, "mean_absolute_difference_in_changes_between_members_as_percent_of_their_mean_size": 29.4}, "RPBE against r²SCAN+rVV10": {"on_each_member's_sign": {"agree": 0, "disagree": 4}, "on_each_pair's_order": {"agree": 3, "disagree": 3}, "mean_difference": 1.39, "mean_absolute_difference_as_percent_of_the_mean_size": 153.4, "mean_absolute_difference_in_changes_between_members_as_percent_of_their_mean_size": 120.9}, "ωB97M-V on a cluster against r²SCAN+rVV10": {"on_each_member's_sign": {"agree": 2, "disagree": 0}, "on_each_pair's_order": {"agree": 1, "disagree": 0}, "mean_difference": -0.055, "mean_absolute_difference_as_percent_of_the_mean_size": 5.7, "mean_absolute_difference_in_changes_between_members_as_percent_of_their_mean_size": 11.1}}}, {"quantity": "the reaction energy, in eV", "methods_and_checks": [{"for": ["Si(100)-(2×1), with one H on each dimer atom"], "about": "Plane-wave PAW DFT on slabs in VASP 6.6.1, with no zero-point terms. A learned potential proposed the structures, r²SCAN+rVV10 converged them, and any other method is a single point on those. This sort of step hasn't been checked against measurements. Where 17 of our saddles' energies from the gas were set against experiments, mostly for small molecules on silicon and metals, r²SCAN+rVV10 was off by 0.38 eV on average (70% of their mean size), and too low in 16. On the same structures the error was 0.30 eV (55%) in rev-vdW-DF2, 0.28 eV (51%) in RPBE. These checks, and any counts of repeated searches, are from calculations in our DFT code, another code. On our DFT code's structures for 81 cases, VASP's barriers and energies differed from that code's by a mean 0.016 eV in r²SCAN+rVV10 (1.4% of their mean size), by 0.009 eV or less in HSE06-D3(BJ) and RPBE (under 1%), and by 0.031 eV in rev-vdW-DF2 (3%). In the 38 quickest of 64 cases that were repeated whole, r²SCAN+rVV10's values differed by a median 0.013 eV (1%). But three of those searches ended with another path or site, and had values up to fourfold, or 1.5 eV, apart. RPBE has no dispersion term, so can put a state that dispersion binds, as it does a large adsorbed molecule, far too high. The methods' agreement is therefore also counted without it."}, {"for": ["hydroxylated α-Al₂O₃(0001), with 15.3 bridging OH per nm²"], "about": "Plane-wave PAW DFT on slabs in VASP 6.6.1, with no zero-point terms. A learned potential proposed the structures, r²SCAN+rVV10 converged them, and any other method is a single point on those. This sort of step missed our check against measurements. Against 4 measured apparent activation energies, of silanes with silica's OH and of water with Al–CH₃, with zero-point terms added, r²SCAN+rVV10 was off by 0.27 eV on average (31% of their mean size), and too low in 2. On the same structures the error was 0.26 eV (30%) in HSE06-D3(BJ), 0.28 eV (33%) in rev-vdW-DF2, 0.48 eV (56%) in RPBE. Of 5 differences over 0.3 eV between those cases, r²SCAN+rVV10 had the right sign in 3, and was off by 0.45 eV (55%) on average. One reference was measured in supercritical CO₂, and one is our slope through two measured rates. No barrier of a metal precursor, or on a nitride, was checked. As a rough test of energies, one molecule's ligand exchanges in r²SCAN+rVV10 released this share of a whole cycle's measured heat, which includes the film's condensation: 72% for Al₂O₃. These checks, and any counts of repeated searches, are from calculations in our DFT code, another code. On our DFT code's structures for 81 cases, VASP's barriers and energies differed from that code's by a mean 0.016 eV in r²SCAN+rVV10 (1.4% of their mean size), by 0.009 eV or less in HSE06-D3(BJ) and RPBE (under 1%), and by 0.031 eV in rev-vdW-DF2 (3%). In the 38 quickest of 64 cases that were repeated whole, r²SCAN+rVV10's values differed by a median 0.013 eV (1%). But three of those searches ended with another path or site, and had values up to fourfold, or 1.5 eV, apart. RPBE has no dispersion term, so can put a state that dispersion binds, as it does a large adsorbed molecule, far too high. The methods' agreement is therefore also counted without it."}, {"for": ["α-cristobalite SiO₂(101) with 4.9 single silanols per nm²", "β-Si₃N₄(0001) with 6.0 NH₂ and 6.0 NH per nm²"], "about": "Plane-wave PAW DFT on slabs in VASP 6.6.1, with no zero-point terms. A learned potential proposed the structures, r²SCAN+rVV10 converged them, and any other method is a single point on those. This sort of step missed our check against measurements. Against 4 measured apparent activation energies, of silanes with silica's OH and of water with Al–CH₃, with zero-point terms added, r²SCAN+rVV10 was off by 0.27 eV on average (31% of their mean size), and too low in 2. On the same structures the error was 0.26 eV (30%) in HSE06-D3(BJ), 0.28 eV (33%) in rev-vdW-DF2, 0.48 eV (56%) in RPBE. Of 5 differences over 0.3 eV between those cases, r²SCAN+rVV10 had the right sign in 3, and was off by 0.45 eV (55%) on average. One reference was measured in supercritical CO₂, and one is our slope through two measured rates. No barrier of a metal precursor, or on a nitride, was checked. As a rough test of energies, one molecule's ligand exchanges in r²SCAN+rVV10 released this share of a whole cycle's measured heat, which includes the film's condensation: 72% for Al₂O₃. These checks, and any counts of repeated searches, are from calculations in our DFT code, another code. On our DFT code's structures for 81 cases, VASP's barriers and energies differed from that code's by a mean 0.016 eV in r²SCAN+rVV10 (1.4% of their mean size), by 0.009 eV or less in HSE06-D3(BJ) and RPBE (under 1%), and by 0.031 eV in rev-vdW-DF2 (3%). In the 38 quickest of 64 cases that were repeated whole, r²SCAN+rVV10's values differed by a median 0.013 eV (1%). But three of those searches ended with another path or site, and had values up to fourfold, or 1.5 eV, apart. RPBE has no dispersion term, so can put a state that dispersion binds, as it does a large adsorbed molecule, far too high. The methods' agreement is therefore also counted without it. A value “on a cluster” is a hybrid's on the slab, corrected to the named method on a cluster that is cut from it, and so isn't independent of that hybrid's."}], "members": [{"member": "Si(100)-(2×1), with one H on each dimer atom", "note": "Its own record lists a doubt.", "r²SCAN+rVV10": -0.21, "HSE06-D3(BJ)": -0.56, "rev-vdW-DF2": -0.24, "RPBE": 0.69}, {"member": "hydroxylated α-Al₂O₃(0001), with 15.3 bridging OH per nm²", "note": "Its own record lists a doubt.", "r²SCAN+rVV10": -0.43, "HSE06-D3(BJ)": -0.66, "rev-vdW-DF2": -0.29, "RPBE": 1.19}, {"member": "α-cristobalite SiO₂(101) with 4.9 single silanols per nm²", "note": "Its own record lists a doubt. In RPBE another of its products lies lower. Its barrier is out of a deeper well, in which a bond has already changed.", "r²SCAN+rVV10": -1.64, "HSE06-D3(BJ)": -1.74, "rev-vdW-DF2": -1.5, "RPBE": -0.63}, {"member": "β-Si₃N₄(0001) with 6.0 NH₂ and 6.0 NH per nm²", "note": "Its own record lists a doubt.", "r²SCAN+rVV10": -0.34, "HSE06-D3(BJ)": -0.51, "rev-vdW-DF2": -0.19, "RPBE": 0.97}], "agreement": {"margin": 0.03, "all methods but RPBE": {"on_each_member's_sign": {"agree": 4, "disagree": 0}, "on_each_pair's_order": {"agree": 5, "disagree": 1}}, "all methods": {"on_each_member's_sign": {"agree": 1, "disagree": 3}, "on_each_pair's_order": {"agree": 3, "disagree": 3}}, "HSE06-D3(BJ) against r²SCAN+rVV10": {"on_each_member's_sign": {"agree": 4, "disagree": 0}, "on_each_pair's_order": {"agree": 5, "disagree": 1}, "mean_difference": -0.213, "mean_absolute_difference_as_percent_of_the_mean_size": 32.4, "mean_absolute_difference_in_changes_between_members_as_percent_of_their_mean_size": 18.5}, "rev-vdW-DF2 against r²SCAN+rVV10": {"on_each_member's_sign": {"agree": 4, "disagree": 0}, "on_each_pair's_order": {"agree": 5, "disagree": 1}, "mean_difference": 0.1, "mean_absolute_difference_as_percent_of_the_mean_size": 17.6, "mean_absolute_difference_in_changes_between_members_as_percent_of_their_mean_size": 12.3}, "RPBE against r²SCAN+rVV10": {"on_each_member's_sign": {"agree": 1, "disagree": 3}, "on_each_pair's_order": {"agree": 3, "disagree": 3}, "mean_difference": 1.21, "mean_absolute_difference_as_percent_of_the_mean_size": 184.7, "mean_absolute_difference_in_changes_between_members_as_percent_of_their_mean_size": 56.2}}}]}